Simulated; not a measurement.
{"material": "CrSi on AlGaN₂(0001)", "family": "contacts to nitride semiconductors", "design": {"semiconductor": "AlGaN2", "face": "(0001)", "contact": "CrSi"}, "name": "CrSi on AlGaN₂(0001)", "semiconductor": "AlGaN2", "semiconductor_face": "(0001)", "contact": "CrSi", "contact_structure": "FeSi type", "contact_space_group": "P2_13", "spin": "collinear, started from parallel moments", "terminating_element": null, "segregated_element": null, "method": "Periodic cells of alternating semiconductor and contact, each with two interfaces and its own orientation of the contact, which takes the strain. The learned potential PET-MAD chose each cell's endings and arrangement. Our DFT code then relaxed all but the semiconductor's middle in r²SCAN (PAW, 480 eV). That build's own runs of the bulk crystals set its energies and levels against tables of the crystals' lattices, energies of formation and HSE06 band edges. Those tables and the comparison with measurements were made beforehand, with older builds of our DFT code. A barrier joins r²SCAN's Fermi level to the bulk's HSE06 band edges through the electrostatic potential in that middle, with spin–orbit coupling in the valence edge. It is the named face's, and the interface energy is the mean of that face's and the opposite one's. The interface energy is against the bulk semiconductor and the strained contact, whose strain energy is r²SCAN's, at the chemical potentials given, which are in the middle of any range that is left free, and against the pure element for any added atoms. What any stress in that crystal adds to their difference is taken out. The comparison with measurements doesn't test that strain energy. The interface energy with no reservoir has each cell at the potentials that favour it least, of those that the two crystals allow with the difference between the two mixed elements held as given. A relaxation has settled once its forces are under 0.12 eV/Å and the next step promises under 0.03 eV, or once they are under 0.35 eV/Å and two steps have gained under 0.03 eV.", "check_against_measurements": {"summary": "This method failed its comparison with measurements on such contacts. Against published electron barriers of 13 contacts on GaN and AlN, it was 1.16 eV off (root mean square), though studies of n-type and p-type layers differ by more than that among themselves. Within one study, the difference between two contacts was 1.00 eV off, which is worse than the 0.42 eV of predicting none. AlGaN₂, BN, most compounds and interface energies are unchecked. That comparison came before the search was made to favour stoichiometric faces, and a rerun of most of its cases was still worse than predicting none. The calculated gaps of GaN and AlN are 3.15 and 5.61 eV, against a measured 3.43 (Liu et al., MRS Proceedings) and 6.02 (Physical Review B 82, 075208, 2010). So these values are this method's, and aren't known to be a real contact's.", "properties": {}}, "notes": ["with one cell, the barrier is that of the arrangement found, and another search could give a different one", "across this face the ordered alloy is a stack of pure planes, and each face is tried with only three of its four endings, so which parent compound's layer the contact meets, and a surplus of up to a plane, needn't be a preference", "on this polar face the barrier is rough, as the potential's slope in the semiconductor's middle is followed in a straight line to the face", "every interface is clean and at 0 K; the search lets the outer 3 to 4 Å of each crystal mix, which for a reactive metal can take up most or all of the contact, as that may be only 11 Å thick", "the search is short and can miss the lowest arrangement, and the barriers have no image lowering or band bending", "the k-mesh is shifted to leave out the zone's centre, so states at a band's very edge aren't sampled; a negative barrier means that the Fermi level lies in the band, and its size is rough", "VASP supplied the band edges' small steps from the k-mesh to the true extrema, and the spin–orbit shift", "the two mixed elements' chemical potentials differ as the energies of formation of AlN and GaN do, or as nearly as the contact allows", "in choosing the cells, any more or less N than a stoichiometric face has was priced at whichever end of the semiconductor's range of chemical potentials favours it least", "AlGaN₂ is an ordered crystal, which stands for the alloy with equal parts", "the search could add or remove outer atoms, so the element that meets the contact needn't be the one that usually ends this face"], "electron_barrier_eV": null, "hole_barrier_eV": null, "hse06_band_gap_eV": 4.18, "interface_energy_J_per_m2": 1.6, "interface_energy_with_no_reservoir_J_per_m2": 1.74, "values_are": "means over the cells", "cells_without_a_result": 1, "barrier_standard_error_eV": null, "barrier_standard_error_is": null, "chemical_potentials_against_the_elements_eV": {"Al": -2.6, "Ga": -0.65, "N": -0.65, "Cr": -0.29, "Si": -0.29}, "cells": [{"contact_face": "(111)", "contact_strains_percent": [-3.1, -3.1], "area_angstrom2": 34.3, "formula": "Al16Cr17Ga20N36Si19", "electron_barrier_eV": null, "hole_barrier_eV": null, "interface_energy_J_per_m2": 1.6, "rough_electron_barrier_at_the_opposite_face_eV": null, "k_mesh": [6, 6, 1], "largest_force_eV_per_angstrom": 0.115, "relaxation_settled": true, "thickest_mixed_layer_angstrom": 0.0, "contact_atoms": 36, "contact_atoms_over_3.6_angstrom_from_the_semiconductors": 24, "structure_from_the_learned_potential": {"lattice_angstrom": [[6.291, -0.0, 0.0], [-3.145, 5.448, 0.0], [3.092, -2.035, 35.625]], "species": ["Si", "Si", "Si", "Cr", "Cr", "Cr", "Si", "Si", "Cr", "Si", "Si", "N", "N", "N", "N", "Ga", "Ga", "Ga", "Ga", "N", "N", "N", "N", "Al", "Al", "Al", "Al", "N", "N", "N", "N", "Ga", "Ga", "Ga", "Ga", "N", "N", "N", "N", "Al", "Al", "Al", "Al", "N", "N", "N", "N", "Ga", "Ga", "Ga", "Ga", "N", "N", "N", "N", "Al", "Al", "Al", "Al", "N", "N", "N", "N", "Ga", "Ga", "Ga", "Ga", "N", "N", "N", "N", "Al", "Al", "Al", "Al", "N", "N", "N", "N", "Ga", "Ga", "Ga", "Ga", "Cr", "Si", "Si", "Si", "Cr", "Cr", "Cr", "Si", "Cr", "Si", "Si", "Si", "Cr", "Cr", "Cr", "Si", "Cr", "Si", "Si", "Si", "Cr", "Cr", "Cr", "Si", "Cr"], "cartesian_positions_angstrom": [[2.206, 2.526, -14.885], [2.519, 5.362, -14.868], [-1.461, 3.684, -14.81], [1.569, 0.336, -13.849], [0.816, 4.211, -13.818], [4.037, 1.622, -13.783], [0.062, 2.016, -13.358], [2.926, 5.058, -12.432], [-1.625, 3.284, -12.401], [2.173, 2.677, -12.398], [3.1, 0.034, -12.169], [3.048, 5.427, -10.628], [1.661, 2.667, -10.614], [-1.565, 2.781, -10.513], [3.138, 0.02, -10.419], [0.007, 1.821, -9.97], [1.559, 4.478, -9.834], [-1.636, 4.576, -9.821], [3.209, 1.848, -9.782], [0.012, 1.811, -7.974], [1.568, 4.522, -7.91], [-1.588, 4.555, -7.902], [3.156, 1.818, -7.871], [-1.554, 2.726, -7.313], [6.28, 0.012, -7.307], [1.567, 2.71, -7.3], [-0.002, 5.445, -7.298], [-0.006, 0.005, -5.437], [-1.565, 2.726, -5.44], [3.144, -0.002, -5.431], [1.569, 2.721, -5.432], [1.571, 4.538, -4.746], [3.149, 1.818, -4.751], [-1.576, 4.542, -4.748], [-0.001, 1.817, -4.741], [1.573, 4.54, -2.798], [3.145, 1.816, -2.798], [-1.573, 4.54, -2.798], [0.0, 1.816, -2.798], [0.0, 0.0, -2.226], [-1.573, 2.724, -2.226], [3.145, -0.0, -2.226], [1.573, 2.724, -2.226], [0.0, 0.0, -0.334], [-1.573, 2.724, -0.334], [3.145, -0.0, -0.334], [1.573, 2.724, -0.334], [1.573, 4.54, 0.334], [3.145, 1.816, 0.334], [-1.573, 4.54, 0.334], [0.0, 1.816, 0.334], [1.573, 4.54, 2.3], [3.145, 1.816, 2.3], [-1.573, 4.54, 2.3], [0.0, 1.816, 2.3], [0.0, 0.0, 2.872], [-1.573, 2.724, 2.872], [3.145, -0.0, 2.872], [1.573, 2.724, 2.872], [-0.002, -0.001, 4.773], [-1.575, 2.726, 4.773], [3.145, 0.001, 4.765], [1.574, 2.726, 4.773], [1.566, 4.544, 5.426], [3.145, 1.811, 5.426], [-1.569, 4.545, 5.426], [-0.0, 1.817, 5.421], [0.0, 1.817, 7.393], [3.148, 1.805, 7.402], [-1.564, 4.547, 7.402], [1.562, 4.545, 7.403], [6.288, -0.002, 7.938], [4.716, 2.729, 7.939], [1.578, 2.724, 7.937], [3.145, 0.001, 8.003], [3.132, 5.439, 9.835], [4.711, 2.741, 9.836], [1.588, 2.723, 9.834], [3.142, 0.001, 9.966], [-0.001, 1.819, 10.472], [1.621, 4.493, 10.571], [-1.643, 4.523, 10.572], [3.161, 1.886, 10.574], [-0.004, 5.449, 12.259], [1.435, 1.552, 12.846], [-0.498, 3.194, 12.856], [5.344, 0.682, 12.857], [3.71, 2.299, 13.537], [-2.286, 4.777, 13.548], [1.731, 3.786, 13.551], [0.007, 5.434, 14.529], [0.001, 1.806, 14.898], [-1.596, 3.416, 15.501], [2.546, 5.063, 15.51], [2.202, 2.374, 15.508], [0.698, 4.003, 16.28], [1.561, 0.094, 16.276], [4.042, 1.304, 16.283], [0.008, 1.792, 17.204], [3.145, 3.624, 17.512], [1.592, 5.242, 18.13], [2.506, 1.472, 18.108], [-0.964, 4.149, 18.111], [0.751, 0.383, 19.018], [4.684, 1.891, 18.972], [0.856, 3.14, 18.989], [3.126, 3.613, 19.909], [-0.031, 5.446, 19.965]]}, "structure_relaxed_in_r2scan": {"lattice_angstrom": [[6.291, 0.0, 0.0], [-3.145, 5.448, 0.0], [3.114, -2.017, 35.839]], "species": ["Si", "Si", "Si", "Cr", "Cr", "Cr", "Si", "Si", "Cr", "Si", "Si", "N", "N", "N", "N", "Ga", "Ga", "Ga", "Ga", "N", "N", "N", "N", "Al", "Al", "Al", "Al", "N", "N", "N", "N", "Ga", "Ga", "Ga", "Ga", "N", "N", "N", "N", "Al", "Al", "Al", "Al", "N", "N", "N", "N", "Ga", "Ga", "Ga", "Ga", "N", "N", "N", "N", "Al", "Al", "Al", "Al", "N", "N", "N", "N", "Ga", "Ga", "Ga", "Ga", "N", "N", "N", "N", "Al", "Al", "Al", "Al", "N", "N", "N", "N", "Ga", "Ga", "Ga", "Ga", "Cr", "Si", "Si", "Si", "Cr", "Cr", "Cr", "Si", "Cr", "Si", "Si", "Si", "Cr", "Cr", "Cr", "Si", "Cr", "Si", "Si", "Si", "Cr", "Cr", "Cr", "Si", "Cr"], "cartesian_positions_angstrom": [[2.164, 2.413, -14.914], [2.487, 5.218, -14.9], [-1.492, 3.553, -14.882], [1.517, 0.18, -13.904], [0.775, 4.109, -13.827], [4.002, 1.463, -13.864], [0.062, 1.906, -13.382], [2.889, 5.029, -12.428], [-1.658, 3.27, -12.42], [2.183, 2.705, -12.411], [3.07, -0.015, -12.194], [3.041, 5.429, -10.592], [1.656, 2.661, -10.589], [-1.549, 2.796, -10.452], [3.134, 0.02, -10.425], [0.004, 1.822, -9.968], [1.548, 4.473, -9.841], [-1.638, 4.581, -9.823], [3.219, 1.85, -9.8], [0.014, 1.809, -7.943], [1.564, 4.523, -7.897], [-1.588, 4.565, -7.877], [3.157, 1.817, -7.862], [-1.553, 2.73, -7.332], [6.278, 0.011, -7.313], [1.57, 2.709, -7.312], [-0.003, 5.449, -7.306], [-0.007, 0.004, -5.426], [-1.564, 2.727, -5.438], [3.146, -0.0, -5.422], [1.571, 2.72, -5.425], [1.571, 4.537, -4.754], [3.152, 1.819, -4.76], [-1.576, 4.541, -4.759], [-0.001, 1.818, -4.751], [1.573, 4.54, -2.798], [3.145, 1.816, -2.798], [-1.573, 4.54, -2.798], [0.0, 1.816, -2.798], [0.0, 0.0, -2.226], [-1.573, 2.724, -2.226], [3.145, 0.0, -2.226], [1.573, 2.724, -2.226], [0.0, 0.0, -0.334], [-1.573, 2.724, -0.334], [3.145, 0.0, -0.334], [1.573, 2.724, -0.334], [1.573, 4.54, 0.334], [3.145, 1.816, 0.334], [-1.573, 4.54, 0.334], [0.0, 1.816, 0.334], [1.573, 4.54, 2.3], [3.145, 1.816, 2.3], [-1.573, 4.54, 2.3], [0.0, 1.816, 2.3], [0.0, 0.0, 2.872], [-1.573, 2.724, 2.872], [3.145, 0.0, 2.872], [1.573, 2.724, 2.872], [0.001, 0.001, 4.763], [-1.572, 2.725, 4.764], [3.147, 0.0, 4.755], [1.575, 2.727, 4.763], [1.569, 4.545, 5.43], [3.146, 1.811, 5.43], [-1.567, 4.544, 5.43], [0.002, 1.818, 5.428], [0.003, 1.821, 7.385], [3.148, 1.806, 7.388], [-1.562, 4.545, 7.388], [1.566, 4.551, 7.388], [6.295, 0.002, 7.953], [4.717, 2.726, 7.955], [1.581, 2.731, 7.952], [3.145, 0.001, 8.012], [3.15, 5.454, 9.828], [4.716, 2.725, 9.831], [1.59, 2.746, 9.826], [3.144, 0.005, 9.939], [0.015, 1.827, 10.543], [1.629, 4.52, 10.569], [-1.634, 4.515, 10.571], [3.15, 1.888, 10.577], [-0.01, 5.427, 12.207], [1.376, 1.419, 12.817], [-0.535, 3.122, 12.816], [5.28, 0.462, 12.944], [3.696, 2.181, 13.565], [-2.264, 4.713, 13.636], [1.64, 3.616, 13.65], [-0.044, 5.296, 14.541], [-0.035, 1.699, 14.851], [-1.623, 3.285, 15.586], [2.541, 4.962, 15.565], [2.143, 2.258, 15.581], [0.658, 3.912, 16.368], [1.546, -0.016, 16.367], [3.998, 1.177, 16.345], [-0.02, 1.68, 17.264], [3.118, 3.509, 17.625], [1.531, 5.124, 18.234], [2.507, 1.322, 18.209], [-0.98, 4.071, 18.23], [0.705, 0.293, 19.151], [4.683, 1.777, 19.121], [0.843, 3.011, 19.137], [3.123, 3.509, 20.055], [-0.048, 5.324, 20.161]]}}], "notes_on_the_results": {"why_null": "Values of electron_barrier_eV, hole_barrier_eV, barrier_standard_error_eV, barrier_standard_error_is and rough_electron_barrier_at_the_opposite_face_eV that aren't known to be sound are left out.", "notes": ["the search could add or remove atoms at the chemical potentials given, as if from a reservoir, and the interface energy includes what that gained; had the two crystals been their only source, with pure elements left over or the alloy's proportions shifted, the same cells would give 1.74 J/m², or less if those elements reacted in turn", "the learned potential has no spin; in r²SCAN the moments were started parallel, and some may have turned over; no other start was tried, though another order may lie lower, and the real crystal may be antiferromagnetic or nonmagnetic"]}, "run_times": ["structure search with the learned potential PET-MAD, 2 runs (108 to 109 atoms): 468 to 647 s each on 16 vCPUs (AMD EPYC, Intel Xeon).", "r²SCAN relaxation in our DFT code, with no result: 9,897 s on 16 vCPUs (Intel Xeon).", "r²SCAN relaxation in our DFT code (108 atoms): 5,934 s on 16 vCPUs (Intel Xeon).", "r²SCAN relaxation of a contact's cell in our DFT code (108 atoms): 1,083 s on 32 vCPUs (AMD EPYC).", "r²SCAN single point of a contact's cell in our DFT code (108 atoms): 453 s on 60 vCPUs (AMD EPYC).", "r²SCAN single point of the bulk semiconductor in our DFT code (4 atoms): 4 s on 16 vCPUs (AMD EPYC).", "r²SCAN single points of the bulk references in our DFT code, 3 runs (1 to 8 atoms): 4 to 31 s each on 8 vCPUs (AMD EPYC, Intel Xeon).", "r²SCAN single points of the bulk references in our DFT code, 4 runs (1 to 4 atoms): 4 to 7 s each on 16 vCPUs (AMD EPYC).", "r²SCAN relaxation of the bulk contact, strained and unstrained, in our DFT code (8 atoms): 446 s on 4 vCPUs (Intel Xeon)."]}